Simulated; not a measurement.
{"formula": "RbK2Tl3I6", "space_group": "C2/m", "property": "effective masses", "method": {"name": "r²SCAN+rVV10 without spin–orbit coupling or phonons, as the bare bands' conductivity masses, averaged over each edge's carriers at 300 K", "program": "The DFT code and BoltzTraP2 26.3.1", "known_error": "Without spin–orbit coupling, masses in compounds of Tl, Pb, Bi, Po or At can be far off, and in our tests on two lead chalcogenides were about four times the measured ones or more."}, "notes": ["A carrier's mass is the harmonic mean over directions.", "The distance to the next band is the least at one k-point, among the states within 0.1 eV of the edge.", "Spin–orbit coupling on its heavy atoms can change the masses markedly.", "Coordinates of k are in the reciprocal axes of the conventional cell.", "The remaining notes are on the crystal's structure and ground state.", "Without spin–orbit coupling, the gap in r²SCAN+rVV10 of a halide of Tl or Pb is typically about 10% too narrow.", "With spin–orbit coupling a gap in r²SCAN+rVV10 is usually too narrow, so it needn't be nearer the real one than the gap without."], "values": {"electron_mass_mₑ": 0.45, "electron_masses_by_direction_mₑ": {"at 20° from [10−1]": 1.2, "across that direction": 0.34}, "electron_density_of_states_mass_mₑ": 0.49, "effective_density_of_conduction_states_at_300_K_per_cm3": 8.6e+18, "conduction_bottom_at": "zone-boundary point k = (1, 0, −0.5)", "distance_to_the_next_conduction_band_eV": 0.3, "hole_mass_mₑ": 1.9, "hole_masses_by_direction_mₑ": {"at 16° from [10−1]": 1.2, "along b": 2.5, "at 25° from [101]": 2.9}, "hole_density_of_states_mass_mₑ": 1.9, "effective_density_of_valence_states_at_300_K_per_cm3": 6.6e+19, "valence_top_at": "zone-boundary point k = (1, 0, −0.5)", "distance_to_the_next_valence_band_eV": 0.04}, "structure": {"cell": {"a": 21.715, "b": 4.965, "c": 9.985, "beta": 103.53}, "sites": [["Rb", "2a", 0, 0, 0], ["K", "4i", 0.3321, 0, 0.6644], ["Tl", "2c", 0, 0, 0.5], ["Tl", "4i", 0.3346, 0, 0.1674], ["I", "4i", 0.1667, 0, 0.5841], ["I", "4i", 0.1707, 0, 0.0873], ["I", "4i", 0.4978, 0, 0.7414]], "relaxed_in": "r²SCAN+rVV10", "starting_structure": "a calculated one from the Alexandria database"}, "ground_state": {"method": "r²SCAN+rVV10", "program": "dft", "energy_above_hull_meV_per_atom": 17, "magnetic_order": "none"}, "run_times": {"this_property": ["r²SCAN+rVV10 single point with band energies, 6 runs (12 atoms, 24 k-points): from 7 s (bands at 36 k-points) to 22 s (bands at 320 k-points) on 16 vCPUs (AMD EPYC), summing to 1.7 min.", "BoltzTraP2, band interpolation and Boltzmann transport (12 atoms, 5 bands, 585 irreducible k-points): 24 s on 4 vCPUs (AMD EPYC).", "Together these used 29 vCPU-minutes."]}}